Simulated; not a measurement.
{"formula": "Ac3Al2VO9", "space_group": "P-3m1", "property": "refractive index and optical absorption", "method": {"name": "r²SCAN+U by independent particles, moved to HSE06's gap, without excitons, local fields, phonons or spin–orbit coupling", "program": "dft", "known_error": "We have no test on magnets, and in our tests on 54 other crystals with direct gaps over 1.2 eV, it missed the refractive index measured below the gap by 3% on average."}, "notes": ["The onsets share the error of HSE06's gap. In our tests on seven magnetic oxides of Ti or V, HSE06's gap was 0.9 to 2.2 eV wider than the measured one.", "The remaining notes are on the crystal's structure and ground state.", "In our tests on oxides, the gap in r²SCAN with a U missed measured ones by 0.5 eV on average, and was about as often too wide as too narrow.", "r²SCAN+U can choose the wrong magnetic order, or give one to a crystal that really has none."], "caution": "Some of these results are doubtful; see the notes after them.", "values": {"refractive_index_at_long_wavelengths": 2.02, "electronic_permittivity": 4.07, "refractive_index_at_589_nm": 2.05, "refractive_index_at_589_nm_by_polarisation": {"across c": 2.05, "along c": 2.04}, "birefringence_at_long_wavelengths": 0.009, "birefringence_at_589_nm": 0.015, "abbe_number": 43, "onset_of_direct_absorption_at_1_per_μm_eV": 3.08, "onset_above_band_gap_eV": 0.19, "onset_of_direct_absorption_at_10_per_μm_eV": 6.3, "direct_absorption_at_589_nm_per_μm": 0, "efficiency_of_an_ideal_solar_cell_0.5_μm_thick_by_direct_absorption_percent": 1.4}, "structure": {"cell": {"a": 5.503, "c": 6.787}, "sites": [["Al", "2d", "1/3", "2/3", 0.1623], ["Ac", "1a", 0, 0, 0], ["Ac", "2d", "1/3", "2/3", 0.6676], ["V", "1b", 0, 0, 0.5], ["O", "3e", 0.5, 0, 0], ["O", "6i", 0.1705, 0.8295, 0.3263]], "relaxed_in": "r²SCAN+U (U = 1 eV on V)", "starting_structure": "a calculated one from the Alexandria database"}, "ground_state": {"method": "r²SCAN+U", "program": "dft", "energy_above_hull_meV_per_atom": 3, "magnetic_order": "antiferromagnetic"}, "notes_on_the_results": {"notes": ["Every transition is moved up by 1.54 eV, which makes the least direct gap 3.01 eV, as in HSE06. The band gap in HSE06 is 2.90 eV, and without phonons nothing is absorbed between the two.", "The transition across r²SCAN+U's least direct gap is forbidden or nearly so: its Kane energy 2|p|²/m is under 0.01 eV. No transition at that point up to 3.0 eV higher has a mean Kane energy of 1 eV.", "Some polarisation reaches 1 per μm at 3.07 eV, but from 3.30 to 4.18 eV none does, and only at 5.00 eV do they all. By axis, it is first reached at 3.08 eV across c and 4.92 eV along c. In between, the strongest absorption falls back to 0.00 per μm, at 3.48 eV.", "Up to 10 eV, the mean ε₂, smoothed by 0.1 eV, has peaks of 0.23 at 3.2 eV, 0.14 at 4.4 eV, 0.63 at 5.3 eV and 6.3 at 9.7 eV.", "Sunlight (AM1.5G) offers 2.4 mA/cm² above the band gap of 2.90 eV, of which a film 500 nm thick on a mirror, with no reflection at its front, absorbs 0.6 by direct transitions. With only the radiative loss of a perfect absorber with that gap, a film's efficiency would be 1.4%. That is as uncertain as the absorption near the edge.", "The shift exceeds the gap that it corrects, so the strength of the absorption near the edge is uncertain. Where that absorption is strong, the index is uncertain too, even at long wavelengths. In a magnet one shift for all transitions is crude, and those within an ion's own shell, which colour many such crystals, are missing.", "The order of its spins splits polarisations that the given structure makes alike, so the spread of the onsets is unsure, and the birefringence may owe something to that order.", "A weaker band lies below the main absorption, and the onset at 1 per μm may be either's."]}, "run_times": {"this_property": ["HSE06 single point with band energies (30 atoms, 12 k-points, bands at 3 k-points, spin-polarised): 80 s on 32 vCPUs (Intel Xeon).", "r²SCAN+U single point with independent-particle optics, 2 runs (30 atoms, 144 k-points, spin-polarised): 3.0 min (1 k-point for the optics, 120 empty bands) and 85 min (163 empty bands, k·p interpolation between the k-points) on 16 vCPUs (Intel Xeon).", "Together these used 24 vCPU-hours."]}}